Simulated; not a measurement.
{"series": "Ions by the loss of Cl from MCl2(dmp), in the gas", "what_changes": "the central atom, M", "about": "These values are gathered from the members' own records, and the series may have further members that aren't given here. A pair of members is compared in the methods that have both. The methods disagree on it if two put it in opposite orders, each by more than any stated margin, and it's otherwise too close to tell if one is within that margin. Signs are counted likewise. A percentage is null where the mean size is within the margin. Agreement between methods doesn't show that they're right.", "quantities": [{"quantity": "the threshold at 0 K of dissociative attachment, with the electron on what is lost, in eV", "methods_and_checks": ["A threshold is the least energy that an electron has to bring for the parts at rest, with no barrier or resonance calculated, and a negative one means that the step gives out energy. Single points in PySCF, in a triple-zeta basis with diffuse functions (quadruple zeta for CCSD(T)), on ωB97X-D3(BJ) structures, with a shared spin–orbit shift and, unless the value is vertical, zero-point energy. A member may never have been made. Each ion has the lowest form that any start reached. Other isomers weren't searched for, and may lie lower. Thresholds of attachment aren't checked against measurements."], "members": [{"member": "e⁻ + BCl2(dmp) → BCl(dmp) + Cl⁻", "ωB97M-V": 1.6, "PBE0-D3(BJ)": 1.44, "r²SCAN-D4": 1.31, "B2GP-PLYP-D3(BJ)": 1.52, "CCSD(T)": 1.55}, {"member": "e⁻ + AlCl2(dmp) → AlCl(dmp) + Cl⁻", "ωB97M-V": 1.97, "PBE0-D3(BJ)": 1.78, "r²SCAN-D4": 1.75, "B2GP-PLYP-D3(BJ)": 1.9, "CCSD(T)": 1.9}, {"member": "e⁻ + GaCl2(dmp) → GaCl(dmp) + Cl⁻", "ωB97M-V": 1.11, "PBE0-D3(BJ)": 1.1, "r²SCAN-D4": 1.03, "B2GP-PLYP-D3(BJ)": 1.19}, {"member": "e⁻ + InCl2(dmp) → InCl(dmp) + Cl⁻", "ωB97M-V": 0.68, "PBE0-D3(BJ)": 0.64, "r²SCAN-D4": 0.57, "B2GP-PLYP-D3(BJ)": 0.69}], "agreement": {"margin": 0.05, "all methods": {"on_each_member's_sign": {"agree": 4, "disagree": 0}, "on_each_pair's_order": {"agree": 6, "disagree": 0}}, "PBE0-D3(BJ) against ωB97M-V": {"on_each_member's_sign": {"agree": 4, "disagree": 0}, "on_each_pair's_order": {"agree": 6, "disagree": 0}, "mean_difference": -0.1, "mean_absolute_difference_as_percent_of_the_mean_size": 7.5, "mean_absolute_difference_in_changes_between_members_as_percent_of_their_mean_size": 15.1}, "r²SCAN-D4 against ωB97M-V": {"on_each_member's_sign": {"agree": 4, "disagree": 0}, "on_each_pair's_order": {"agree": 6, "disagree": 0}, "mean_difference": -0.175, "mean_absolute_difference_as_percent_of_the_mean_size": 13.1, "mean_absolute_difference_in_changes_between_members_as_percent_of_their_mean_size": 17.0}, "B2GP-PLYP-D3(BJ) against ωB97M-V": {"on_each_member's_sign": {"agree": 4, "disagree": 0}, "on_each_pair's_order": {"agree": 6, "disagree": 0}, "mean_difference": -0.015, "mean_absolute_difference_as_percent_of_the_mean_size": 4.5, "mean_absolute_difference_in_changes_between_members_as_percent_of_their_mean_size": 12.8}, "CCSD(T) against ωB97M-V": {"on_each_member's_sign": {"agree": 2, "disagree": 0}, "on_each_pair's_order": {"agree": 1, "disagree": 0}, "mean_difference": -0.06, "mean_absolute_difference_as_percent_of_the_mean_size": 3.4, "mean_absolute_difference_in_changes_between_members_as_percent_of_their_mean_size": 5.4}}}, {"quantity": "the threshold at 0 K of dissociative ionisation, in eV", "methods_and_checks": ["A threshold is the least energy that an electron has to bring for the parts at rest, with no barrier or resonance calculated, and a negative one means that the step gives out energy. Single points in PySCF, in a triple-zeta basis with diffuse functions (quadruple zeta for CCSD(T)), on ωB97X-D3(BJ) structures, with a shared spin–orbit shift and, unless the value is vertical, zero-point energy. A member may never have been made. Each ion has the lowest form that any start reached. Other isomers weren't searched for, and may lie lower. The check that follows covers only the members that are marked as within it. On 16 measured thresholds of dissociative ionisation (of halomethanes, three hydrides and three carbonyls), ωB97M-V is off by a mean of 0.25 eV (2.1%), which passes the limit of 3% that was set beforehand, as do its trends."], "members": [{"member": "e⁻ + BCl2(dmp) → BCl(dmp)⁺ + Cl + 2 e⁻", "ωB97M-V": 9.65, "PBE0-D3(BJ)": 9.62, "r²SCAN-D4": 9.62, "B2GP-PLYP-D3(BJ)": 9.55, "CCSD(T)": 9.68}, {"member": "e⁻ + AlCl2(dmp) → AlCl(dmp)⁺ + Cl + 2 e⁻", "ωB97M-V": 10.67, "PBE0-D3(BJ)": 10.61, "r²SCAN-D4": 10.69, "B2GP-PLYP-D3(BJ)": 10.6, "CCSD(T)": 10.71}, {"member": "e⁻ + GaCl2(dmp) → GaCl(dmp)⁺ + Cl + 2 e⁻", "ωB97M-V": 10.22, "PBE0-D3(BJ)": 10.16, "r²SCAN-D4": 10.24, "B2GP-PLYP-D3(BJ)": 10.17}, {"member": "e⁻ + InCl2(dmp) → InCl(dmp)⁺ + Cl + 2 e⁻", "ωB97M-V": 10.1, "PBE0-D3(BJ)": 9.99, "r²SCAN-D4": 10.07, "B2GP-PLYP-D3(BJ)": 10.0}], "agreement": {"margin": 0.05, "all methods": {"on_each_member's_sign": {"agree": 4, "disagree": 0}, "on_each_pair's_order": {"agree": 6, "disagree": 0}}, "PBE0-D3(BJ) against ωB97M-V": {"on_each_member's_sign": {"agree": 4, "disagree": 0}, "on_each_pair's_order": {"agree": 6, "disagree": 0}, "mean_difference": -0.065, "mean_absolute_difference_as_percent_of_the_mean_size": 0.6, "mean_absolute_difference_in_changes_between_members_as_percent_of_their_mean_size": 7.5}, "r²SCAN-D4 against ωB97M-V": {"on_each_member's_sign": {"agree": 4, "disagree": 0}, "on_each_pair's_order": {"agree": 6, "disagree": 0}, "mean_difference": -0.005, "mean_absolute_difference_as_percent_of_the_mean_size": 0.2, "mean_absolute_difference_in_changes_between_members_as_percent_of_their_mean_size": 6.3}, "B2GP-PLYP-D3(BJ) against ωB97M-V": {"on_each_member's_sign": {"agree": 4, "disagree": 0}, "on_each_pair's_order": {"agree": 6, "disagree": 0}, "mean_difference": -0.08, "mean_absolute_difference_as_percent_of_the_mean_size": 0.8, "mean_absolute_difference_in_changes_between_members_as_percent_of_their_mean_size": 5.7}, "CCSD(T) against ωB97M-V": {"on_each_member's_sign": {"agree": 2, "disagree": 0}, "on_each_pair's_order": {"agree": 1, "disagree": 0}, "mean_difference": 0.035, "mean_absolute_difference_as_percent_of_the_mean_size": 0.3, "mean_absolute_difference_in_changes_between_members_as_percent_of_their_mean_size": 1.0}}}, {"quantity": "the threshold at 0 K of dissociative attachment, with the electron on what remains, in eV", "methods_and_checks": ["A threshold is the least energy that an electron has to bring for the parts at rest, with no barrier or resonance calculated, and a negative one means that the step gives out energy. Single points in PySCF, in a triple-zeta basis with diffuse functions (quadruple zeta for CCSD(T)), on ωB97X-D3(BJ) structures, with a shared spin–orbit shift and, unless the value is vertical, zero-point energy. A member may never have been made. Each ion has the lowest form that any start reached. Other isomers weren't searched for, and may lie lower. Thresholds of attachment aren't checked against measurements."], "members": [{"member": "e⁻ + BCl2(dmp) → BCl(dmp)⁻ (as loosely held pieces) + Cl", "note": "BCl(dmp)⁻ has 1 stretched or broken B–Cl bond (4.95 Å). Without the long bond, its pieces are C5H12BN (Hirshfeld charge -0.22) and Cl (Hirshfeld charge -0.78). So this value isn't comparable with an intact ion's.", "ωB97M-V": 5.44, "PBE0-D3(BJ)": 5.54, "r²SCAN-D4": 5.48, "B2GP-PLYP-D3(BJ)": 5.45, "CCSD(T)": 5.35}, {"member": "e⁻ + AlCl2(dmp) → AlCl(dmp)⁻ + Cl", "ωB97M-V": 4.68, "PBE0-D3(BJ)": 4.66, "r²SCAN-D4": 4.76, "B2GP-PLYP-D3(BJ)": 4.76, "CCSD(T)": 4.65}, {"member": "e⁻ + GaCl2(dmp) → GaCl(dmp)⁻ + Cl", "ωB97M-V": 3.34, "PBE0-D3(BJ)": 3.4, "r²SCAN-D4": 3.43, "B2GP-PLYP-D3(BJ)": 3.45}, {"member": "e⁻ + InCl2(dmp) → InCl(dmp)⁻ + Cl", "ωB97M-V": 2.59, "PBE0-D3(BJ)": 2.59, "r²SCAN-D4": 2.58, "B2GP-PLYP-D3(BJ)": 2.56}], "agreement": {"margin": 0.05, "all methods": {"on_each_member's_sign": {"agree": 4, "disagree": 0}, "on_each_pair's_order": {"agree": 6, "disagree": 0}}, "PBE0-D3(BJ) against ωB97M-V": {"on_each_member's_sign": {"agree": 4, "disagree": 0}, "on_each_pair's_order": {"agree": 6, "disagree": 0}, "mean_difference": 0.035, "mean_absolute_difference_as_percent_of_the_mean_size": 1.1, "mean_absolute_difference_in_changes_between_members_as_percent_of_their_mean_size": 4.2}, "r²SCAN-D4 against ωB97M-V": {"on_each_member's_sign": {"agree": 4, "disagree": 0}, "on_each_pair's_order": {"agree": 6, "disagree": 0}, "mean_difference": 0.05, "mean_absolute_difference_as_percent_of_the_mean_size": 1.4, "mean_absolute_difference_in_changes_between_members_as_percent_of_their_mean_size": 3.4}, "B2GP-PLYP-D3(BJ) against ωB97M-V": {"on_each_member's_sign": {"agree": 4, "disagree": 0}, "on_each_pair's_order": {"agree": 6, "disagree": 0}, "mean_difference": 0.0425, "mean_absolute_difference_as_percent_of_the_mean_size": 1.4, "mean_absolute_difference_in_changes_between_members_as_percent_of_their_mean_size": 5.0}, "CCSD(T) against ωB97M-V": {"on_each_member's_sign": {"agree": 2, "disagree": 0}, "on_each_pair's_order": {"agree": 1, "disagree": 0}, "mean_difference": -0.06, "mean_absolute_difference_as_percent_of_the_mean_size": 1.2, "mean_absolute_difference_in_changes_between_members_as_percent_of_their_mean_size": 7.9}}}]}